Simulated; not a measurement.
{"formula": "Cs2U3(HPO3)4(PO4)2", "space_group": "C2/m", "property": "relaxed structure and formation energy", "method": {"name": "r²SCAN+U (U = 1 eV on uranium)", "program": "dft", "known_error": "On oxides and halides of Ce and uranium in our tests, it missed measured formation enthalpies by 0.04 eV per atom on average."}, "notes": ["The values with spin–orbit coupling rest on a further run, with no atom moved and the spins started along c. All the others leave it out.", "The hull is built from a list of measured and predicted phases of these elements, in the same method. Most of those were relaxed by a learned potential and then loosely by DFT, which in a few left the potential's cell as it was.", "The energies of the metals with a U, and of O₂, F₂ and Cl₂, each have a shift that is fitted to measured formation enthalpies.", "A label such as U1 counts that element's sites, in the structure's order.", "Our list of phases has no other structure of this formula, so none was compared.", "The moments on uranium are the spins alone, without the orbital moment, which opposes the spin and is usually as large or larger. The real moments on uranium, and their order, may be quite different, or they may vanish.", "Uranium has no stable isotope, so this crystal is radioactive.", "The formation energy isn't corrected for spin–orbit coupling.", "In our tests on UO₂, CeO₂ and CeF₃, the gap in r²SCAN+U was about 1 to 3 eV too narrow (against the measured gaps in Chen and Kaltsoyannis, J. Phys. Chem. C 126, 11426, 2022; Lukens et al., Chemical Science, 2023; and Itoh et al., Journal of Luminescence, 2009).", "With spin–orbit coupling a gap in r²SCAN+U is usually too narrow, so it needn't be nearer the real one than the gap without.", "r²SCAN+U can choose the wrong magnetic order, or give one to a crystal that really has none."], "caution": "Some of these results are doubtful; see the notes after them.", "structure": {"cell": {"a": 25.889, "b": 5.639, "c": 7.663, "beta": 99.49}, "sites": [["Cs", "4i", 0.1697, 0, 0.079], ["U", "2a", 0, 0, 0], ["U", "4i", 0.3206, 0, 0.4257], ["H", "4i", 0.0561, 0, 0.5854], ["H", "4i", 0.4632, 0, 0.345], ["P", "4i", 0.0853, 0, 0.4467], ["P", "4i", 0.2438, 0, 0.6875], ["P", "4i", 0.4314, 0, 0.178], ["O", "4i", 0.0453, 0, 0.2752], ["O", "4i", 0.2296, 0, 0.4837], ["O", "4i", 0.3038, 0, 0.7267], ["O", "4i", 0.3747, 0, 0.2021], ["O", "8j", 0.0541, 0.2762, 0.9174], ["O", "8j", 0.1181, 0.2247, 0.4622], ["O", "8j", 0.2201, 0.2213, 0.7636]], "relaxed_in": "r²SCAN+U (U = 1 eV on uranium)", "before_relaxation": {"source": "a measured one from the Crystallography Open Database", "space_group": "C2/m", "cell": {"a": 25.74, "b": 5.591, "c": 7.633, "beta": 98.96}, "sites": [["Cs", "4i", 0.1685, 0, 0.0783], ["U", "2a", 0, 0, 0], ["U", "4i", 0.3207, 0, 0.4248], ["H", "4i", 0.047, 0, 0.573], ["H", "4i", 0.467, 0, 0.357], ["P", "4i", 0.0853, 0, 0.443], ["P", "4i", 0.2438, 0, 0.6929], ["P", "4i", 0.4317, 0, 0.1814], ["O", "4i", 0.0492, 0, 0.2647], ["O", "4i", 0.2289, 0, 0.4887], ["O", "4i", 0.3041, 0, 0.7224], ["O", "4i", 0.3744, 0, 0.2012], ["O", "8j", 0.0532, 0.2763, 0.9117], ["O", "8j", 0.1183, 0.225, 0.4651], ["O", "8j", 0.2208, 0.2228, 0.7683]]}}, "values": {"formation_energy_eV_per_atom": -2.549, "energy_above_hull_meV_per_atom": 0, "band_gap_eV": 1.92, "gap_is_direct": false, "least_direct_gap_eV": 1.93, "density_g_per_cm3": 4.48, "volume_Å3_per_atom": 15.76, "magnetic_order": "ferromagnetic", "kind_of_order_is_decided_in_this_method": false, "net_moment_μB_per_formula_unit": 6.0, "band_gap_with_spin_orbit_eV": 1.66, "dimensions_of_bonding": 3, "is_polar": false, "nearest_neighbours_Å": {"H–P": 1.4, "P–O": 1.51, "U–O": 2.24, "Cs–O": 3.19}, "neighbours": {"Cs": "14 O at 3.19 to 3.77 Å", "U1": "6 O (2 at 2.24 and 4 at 2.25 Å) [UO₆ octahedron]", "U2": "7 O at 2.28 to 2.47 Å [2 more O at 3.23 Å]", "H1 and H2": "1 P at 1.40 Å", "P1 and P3": "1 H at 1.40 Å and 3 O at 1.51 to 1.54 Å", "P2": "4 O (1 at 1.53, 1 at 1.54 and 2 at 1.55 Å)", "O1, O5 and O6": "1 P at 1.52 to 1.54 Å, 1 U at 2.24 to 2.28 Å and 1 Cs at 3.42 to 3.77 Å", "O2": "1 P at 1.54 Å, 1 U at 2.47 Å and 1 Cs at 3.23 Å", "O3 and O7": "1 P at 1.53 to 1.55 Å, 1 U at 2.28 to 2.42 Å and 2 Cs at 3.19 to 3.31 Å", "O4": "1 P at 1.51 Å, 1 U at 2.38 Å and 2 Cs at 3.62 Å"}, "shortest_distances_of_other_pairs_Å": {"Cs–P": 3.82}, "lowest_mixture_of_other_formulas": [{"formula": "CsU2(PO4)3", "space_group": "R-3c", "share_of_atoms": 0.771, "formation_energy_eV_per_atom": -2.993, "structure_is_by_analogy": true}, {"formula": "PH3", "space_group": "Pnma", "share_of_atoms": 0.114, "formation_energy_eV_per_atom": -0.032, "structure_is_from": "our own calculations"}, {"formula": "CsH2PO4", "space_group": "P2_1", "share_of_atoms": 0.114, "formation_energy_eV_per_atom": -2.037, "structure_is_from": "the Materials Project"}], "energy_above_that_mixture_meV_per_atom": -4}, "measured": ["Measured at 100 K: a = 25.740 Å, b = 5.591 Å, c = 7.633 Å and β = 98.96° (Inorganic Chemistry, 2012; COD 4329432). The relaxed volume is 1.7% larger. In the measured cell, the relaxed fractional coordinates put every atom but H within 0.14 Å of its measured place, and every H within 0.24 Å. A measured place of H is often rough, above all where it was found with X-rays, which hardly see H and put it too near the atom that it is bonded to."], "notes_on_the_results": {"notes": ["DFT reaches this structure both by itself and after a learned potential has taken the relaxation's first steps. No distortion of lower symmetry was looked for, except any that an order of spins or orbitals brings, so the crystal may be unstable against one.", "Another state ties with parallel spins, which are shown by convention.", "The lowest orders that were compared lie within 1 meV per magnetic atom of each other, so in this method the crystal would order only below about 10 K, if at all, unless other pairs of spins couple more strongly.", "Through its 6 O, U1 shares corners with 6 P. Through its 7 O, U2 shares an edge with 1 P, and corners with 5 P. Through their 1 H and 3 O, P1 and P3 each share corners with 3 U. Through its 4 O, P2 shares an edge with 1 U, and corners with 2 U. That count leaves out Cs.", "The formation energy is relative to bcc Cs, uranium's fitted energy, H₂ molecules, black P (measured enthalpies usually start from red P or else from white P, which lies higher) and O₂'s fitted energy.", "The relaxed crystal is itself among the listed phases, one from the Materials Project, and the Materials Project or the COD lists a sample in its space group.", "The magnetic order is undecided, since the lowest states are too close to rank with confidence.", "Occupations of the f shells' natural orbitals, out of 1 for each spin, with U = 1 eV on uranium: U1, majority 1.00, 0.99, 0.11, 0.10, 0.07, 0.05, 0.04 and minority 0.08 × 3, 0.04 × 2, 0.03, 0.00; U2, majority 1.00, 0.99, 0.10 × 2, 0.05 × 2, 0.04 and minority 0.08, 0.07, 0.06, 0.05, 0.04, 0.02 × 2. These 5f orbitals are found without spin–orbit coupling, which would mix them, so the real states are combinations of them.", "The electrons with a U may settle in several states, and this is the lowest that a search found in this cell.", "The band gap is indirect, from Γ to the zone-boundary point k = (0, 0, 0.5). Both edges of the gap belong to the majority spin. The least direct gap within one spin lies at the zone-boundary point k = (0.5, 0.5, −0.5). Here k is in the reciprocal axes of the conventional cell."]}, "run_times": {"relaxation_and_ground_state": ["The learned potential PET-OMat, first guess at the structure, which DFT may not use (35 atoms): 27 s on 4 vCPUs (AMD EPYC).", "r²SCAN+U single point, 23 runs (spin-polarised): from 19 s (35 atoms, 15 k-points, light settings) to 5.2 min (70 atoms, 40 k-points) on 16 vCPUs, summing to 35 min.", "r²SCAN+U single point (35 atoms, 25 k-points, light settings): 33 s on 4 vCPUs (AMD EPYC).", "r²SCAN+U search for the lowest filling of the orbitals, 3 runs (35 atoms, 6 k-points, spin-polarised, light settings): 64 s to 7.2 min each on 4 vCPUs (AMD EPYC), summing to 11 min.", "r²SCAN+U relaxation, 3 runs (35 atoms, spin-polarised): from 2.5 min (15 k-points, 8 steps) to 7.1 min (25 k-points, 15 steps) on 16 vCPUs (AMD EPYC), summing to 14 min.", "r²SCAN+U single point with band energies, 3 runs (35 atoms, spin-polarised): from 33 s (15 k-points, bands at 11 k-points) to 4.8 min (80 k-points, bands at 56 k-points) on 16 vCPUs, summing to 7.3 min.", "r²SCAN+U+SOC single point with band energies, 2 runs (35 atoms, 15 k-points): 4.6 min (bands at 11 k-points) and 36 min (with a search for the band edges over many further k-points) on 16 vCPUs (AMD EPYC).", "Together these used 27 vCPU-hours."]}}